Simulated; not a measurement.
{"formula": "CdSb2F8", "space_group": "C2/m", "property": "band gap", "method": {"name": "HSE06, without phonons or spin–orbit coupling, but for the values that name the coupling", "program": "dft"}, "notes": ["HSE06's band edges were sought on its k-mesh, at points where the ground state's bands lie at or near their edges, and where its own levels pointed to a narrower gap. So a place that symmetry doesn't fix is usually taken from those bands, and is only rough.", "The change that spin–orbit coupling makes to the gap is from HSE06 made self-consistent with it.", "Coordinates of k are in the reciprocal axes of the conventional cell."], "structure": {"cell": {"a": 9.566, "b": 7.117, "c": 5.14, "beta": 107.09}, "sites": [["Cd", "2a", 0, 0, 0], ["Sb", "4i", 0.3381, 0, 0.6808], ["F", "4i", 0.1358, 0, 0.7032], ["F", "4i", 0.3892, 0, 0.0824], ["F", "8j", 0.1569, 0.2077, 0.2398]], "relaxed_in": "r²SCAN+rVV10", "starting_structure": "a calculated one from the Alexandria database"}, "values": {"band_gap_eV": 5.44, "gap_type": "indirect", "valence_top_at": "near k = (0.2, 0.38, −0.26)", "conduction_bottom_at": "near k = (0, 0.5, 0)", "least_direct_gap_eV": 5.53, "least_direct_gap_at": "near k = (0.06, 0.44, 0)", "band_gap_with_spin_orbit_eV": 5.42, "least_direct_gap_with_spin_orbit_eV": 5.5}, "ground_state": {"method": "r²SCAN+rVV10", "program": "dft", "energy_above_hull_meV_per_atom": 24, "band_gap_eV": 4.5, "band_gap_with_spin_orbit_eV": 4.48, "magnetic_order": "none"}, "notes_on_the_results": {"on_the_method": {"known_error": "In our tests on ten ionic halides to which it gave 4 to 6 eV, HSE06 was 1.1 to 2.6 eV narrower than the measured band gap."}}, "run_times": {"this_property": ["HSE06 single point with band energies, 2 runs (11 atoms): 11 s (30 k-points, bands at 3 k-points) and 14 s (36 k-points, bands at 7 k-points) on 16 vCPUs (AMD EPYC).", "HSE06+SOC single point with band energies (11 atoms, 30 k-points, bands at 3 k-points): 72 s on 16 vCPUs (AMD EPYC).", "Together these used 26 vCPU-minutes."]}}